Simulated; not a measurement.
{"series": "On fluorinated β-Ga₂O₃(010), with 11.6 F per nm², one Ga atom takes 2 of an anionic ligand in exchange for the surface's halide", "what_changes": "the ligand", "about": "These values are gathered from the members' own records, and the series may have further members that aren't given here. A pair of members is compared in the methods that have both. The methods disagree on it if two put it in opposite orders, each by more than any stated margin, and it's otherwise too close to tell if one is within that margin. Signs are counted likewise. A percentage is null where the mean size is within the margin. Agreement between methods doesn't show that they're right.", "quantities": [{"quantity": "the energy to take up the last ligand from its acid, in eV", "methods_and_checks": ["A model of a step in thermal atomic layer etching. Materials and reagents are varied systematically, so this pair needn't be a known or workable etch. Each value is the energy of its equation's right side less the left, so a large positive one is a very unfavourable step. What isn't in square brackets is a gas. Each gas is the one written molecule, though some would condense or form dimers, as those of Al and Ga do strongly. Plane-wave PAW DFT, with no zero-point terms. Learned potentials proposed the structures, r²SCAN+rVV10 converged them, and any other method is a single point on those. RPBE has no dispersion term, so can put a state that dispersion binds, as it does a large adsorbed molecule, far too high. This sort missed our check against the temperatures at which chlorosilanes and TiCl₄ begin to etch fluoride powders, which tests only an order. Over 17 cases, the energy of an atom's whole removal from one flat face in r²SCAN+rVV10 put 28 of 38 like pairs (74%) in the measured order, where the mark was 75% and chance gives 50%. Those cases rest on seven slabs, and no other ligand or sort of surface was tested. With two or more ligands on the atom, one search alone can miss a far lower form. "], "members": [{"member": "Br", "note": "[Ga with 1 Br] + HBr → [Ga with 2 Br] + HF. By a learned potential, the surface with 2 Br on its Ga atom and 2 F fewer is metastable by about 0.5 eV. The whole face can rebuild to a lower form.", "r²SCAN+rVV10": 0.0, "HSE06-D3(BJ)": -0.22, "rev-vdW-DF2": -0.05, "RPBE": 0.12, "ωB97M-V": -0.01}, {"member": "CF₃COO", "note": "[Ga with 1 CF₃COO] + CF₃COOH → [Ga with 2 CF₃COO] + HF. The whole face can rebuild to a lower form.", "r²SCAN+rVV10": -0.45, "HSE06-D3(BJ)": -0.38, "rev-vdW-DF2": -0.25, "RPBE": 0.43, "ωB97M-V": -0.44}, {"member": "CH₃", "note": "[Ga with 1 CH₃] + CH₄ → [Ga with 2 CH₃] + HF. With 1 CH₃, 3 of the surface's own F have gone to new sites, and that state's energy includes this, on which the methods can differ much. With 2 CH₃, the Ga atom has moved 4.6 Å from its site, and is already partly removed. By a learned potential, the surface with 2 CH₃ on its Ga atom and 2 F fewer is metastable by about 1.4 eV. The whole face can rebuild to a lower form.", "r²SCAN+rVV10": 2.23, "HSE06-D3(BJ)": 1.91, "rev-vdW-DF2": 1.9, "ωB97M-V": 2.11}, {"member": "CH₃COO", "note": "[Ga with 1 CH₃COO] + CH₃COOH → [Ga with 2 CH₃COO] + HF. By a learned potential, the surface with 2 CH₃COO on its Ga atom and 2 F fewer is metastable by about 0.3 eV. The whole face can rebuild to a lower form.", "r²SCAN+rVV10": -0.69, "HSE06-D3(BJ)": -0.68, "rev-vdW-DF2": -0.56, "RPBE": 0.04, "ωB97M-V": -0.7}, {"member": "Cl", "note": "[Ga with 1 Cl] + HCl → [Ga with 2 Cl] + HF. By a learned potential, the surface with 2 Cl on its Ga atom and 2 F fewer is metastable by about 0.3 eV. The whole face can rebuild to a lower form.", "r²SCAN+rVV10": 0.0, "HSE06-D3(BJ)": -0.17, "rev-vdW-DF2": -0.05, "RPBE": 0.09, "ωB97M-V": -0.02}, {"member": "C₂H₅", "note": "[Ga with 1 C₂H₅] + C₂H₆ → [Ga with 2 C₂H₅] + HF. With 1 C₂H₅, 2 of the surface's own F have gone to new sites, and that state's energy includes this, on which the methods can differ much. With 2 C₂H₅, the Ga atom has moved 4.4 Å from its site, and is already partly removed. By a learned potential, the surface with 2 C₂H₅ on its Ga atom and 2 F fewer is metastable by about 1.4 eV. The whole face can rebuild to a lower form.", "r²SCAN+rVV10": 2.21, "HSE06-D3(BJ)": 1.9, "rev-vdW-DF2": 1.87, "ωB97M-V": 2.11}, {"member": "H", "note": "[Ga with 1 H] + H₂ → [Ga with 2 H] + HF. With 1 H, 2 of the surface's own F have gone to new sites, and that state's energy includes this, on which the methods can differ much. With 2 H, 2 of the surface's own F have gone to new sites, and that state's energy includes this, on which the methods can differ much. By a learned potential, the surface with 2 H on its Ga atom and 2 F fewer is metastable by about 1.3 eV. The whole face can rebuild to a lower form.", "r²SCAN+rVV10": 1.59, "HSE06-D3(BJ)": 1.34, "rev-vdW-DF2": 1.37, "RPBE": 1.12, "ωB97M-V": 1.55}, {"member": "HCOO", "note": "[Ga with 1 HCOO] + HCOOH → [Ga with 2 HCOO] + HF. The whole face can rebuild to a lower form.", "r²SCAN+rVV10": -0.5, "HSE06-D3(BJ)": -0.48, "rev-vdW-DF2": -0.37, "RPBE": 0.08, "ωB97M-V": -0.5}, {"member": "I", "note": "[Ga with 1 I] + HI → [Ga with 2 I] + HF. With 2 I, a ligand is mainly bonded to a neighbouring Ga atom. By a learned potential, the surface with 2 I on its Ga atom and 2 F fewer is metastable by about 0.8 eV. The whole face can rebuild to a lower form.", "r²SCAN+rVV10": 0.27, "HSE06-D3(BJ)": -0.04, "rev-vdW-DF2": 0.17, "RPBE": 0.37, "ωB97M-V": 0.23}, {"member": "Me₂amd", "note": "[Ga with 1 Me₂amd] + H(Me₂amd) → [Ga with 2 Me₂amd] + HF. Me₂amd is N,N'-dimethylacetamidinate. By a learned potential, the surface with 2 Me₂amd on its Ga atom and 2 F fewer is metastable by about 0.4 eV. The whole face can rebuild to a lower form.", "r²SCAN+rVV10": 0.0, "HSE06-D3(BJ)": -0.07, "rev-vdW-DF2": -0.02, "RPBE": 1.22, "ωB97M-V": -0.14}, {"member": "NH₂", "note": "[Ga with 1 NH₂] + NH₃ → [Ga with 2 NH₂] + HF. The whole face can rebuild to a lower form.", "r²SCAN+rVV10": -0.06, "HSE06-D3(BJ)": -0.19, "rev-vdW-DF2": -0.14, "RPBE": 0.02, "ωB97M-V": -0.1}, {"member": "NMe₂", "note": "[Ga with 1 NMe₂] + HNMe₂ → [Ga with 2 NMe₂] + HF. NMe₂ is dimethylamide. By a learned potential, the surface with 2 NMe₂ on its Ga atom and 2 F fewer is metastable by about 0.2 eV. The whole face can rebuild to a lower form.", "r²SCAN+rVV10": 0.48, "HSE06-D3(BJ)": 0.42, "rev-vdW-DF2": 0.39, "RPBE": 1.12, "ωB97M-V": 0.42}, {"member": "OCH₃", "note": "[Ga with 1 OCH₃] + CH₃OH → [Ga with 2 OCH₃] + HF. The whole face can rebuild to a lower form.", "r²SCAN+rVV10": -0.07, "HSE06-D3(BJ)": -0.11, "rev-vdW-DF2": -0.11, "RPBE": 0.25, "ωB97M-V": -0.12}, {"member": "OH", "note": "[Ga with 1 OH] + H₂O → [Ga with 2 OH] + HF. The whole face can rebuild to a lower form.", "r²SCAN+rVV10": -0.04, "HSE06-D3(BJ)": -0.09, "rev-vdW-DF2": -0.08, "RPBE": 0.02, "ωB97M-V": -0.07}, {"member": "OiPr", "note": "[Ga with 1 OiPr] + iPrOH → [Ga with 2 OiPr] + HF. OiPr is isopropoxide. By a learned potential, the surface with 2 OiPr on its Ga atom and 2 F fewer is metastable by about 0.3 eV. The whole face can rebuild to a lower form.", "r²SCAN+rVV10": -0.05, "HSE06-D3(BJ)": -0.08, "rev-vdW-DF2": -0.04, "RPBE": 0.67, "ωB97M-V": -0.12}, {"member": "SCH₃", "note": "[Ga with 1 SCH₃] + CH₃SH → [Ga with 2 SCH₃] + HF. With 2 SCH₃, a ligand is mainly bonded to a neighbouring Ga atom. The whole face can rebuild to a lower form.", "r²SCAN+rVV10": -0.12, "HSE06-D3(BJ)": -0.3, "rev-vdW-DF2": -0.21, "RPBE": 0.2, "ωB97M-V": -0.13}, {"member": "acac", "note": "[Ga with 1 acac] + Hacac → [Ga with 2 acac] + HF. acac is acetylacetonate. By a learned potential, the surface with 2 acac on its Ga atom and 2 F fewer is metastable by about 0.8 eV. The whole face can rebuild to a lower form.", "r²SCAN+rVV10": -0.25, "HSE06-D3(BJ)": -0.2, "rev-vdW-DF2": -0.05, "RPBE": 1.12, "ωB97M-V": -0.36}, {"member": "acnac", "note": "[Ga with 1 acnac] + Hacnac → [Ga with 2 acnac] + HF. acnac is 4-iminopent-2-en-2-olate. By a learned potential, the surface with 2 acnac on its Ga atom and 2 F fewer is metastable by about 0.9 eV. The whole face can rebuild to a lower form.", "r²SCAN+rVV10": -0.34, "HSE06-D3(BJ)": -0.38, "rev-vdW-DF2": -0.21, "RPBE": 0.92, "ωB97M-V": -0.48}, {"member": "dmae", "note": "[Ga with 1 dmae] + Hdmae → [Ga with 2 dmae] + HF. dmae is 2-dimethylaminoethoxide. By a learned potential, the surface with 2 dmae on its Ga atom and 2 F fewer is metastable by about 0.2 eV. The whole face can rebuild to a lower form.", "r²SCAN+rVV10": -0.65, "HSE06-D3(BJ)": -0.67, "rev-vdW-DF2": -0.53, "RPBE": 0.82, "ωB97M-V": -0.73}, {"member": "hfac", "note": "[Ga with 1 hfac] + Hhfac → [Ga with 2 hfac] + HF. hfac is hexafluoroacetylacetonate. By a learned potential, the surface with 2 hfac on its Ga atom and 2 F fewer is metastable by about 1.5 eV. The whole face can rebuild to a lower form.", "r²SCAN+rVV10": 0.28, "HSE06-D3(BJ)": 0.57, "rev-vdW-DF2": 0.6, "RPBE": 2.07, "ωB97M-V": 0.31}, {"member": "tfac", "note": "[Ga with 1 tfac] + Htfac → [Ga with 2 tfac] + HF. tfac is trifluoroacetylacetonate. By a learned potential, the surface with 2 tfac on its Ga atom and 2 F fewer is metastable by about 1.1 eV. The whole face can rebuild to a lower form.", "r²SCAN+rVV10": -0.17, "HSE06-D3(BJ)": -0.13, "rev-vdW-DF2": 0.01, "RPBE": 1.15, "ωB97M-V": -0.27}]}, {"quantity": "the energy for the atom to leave with its ligands, in eV", "methods_and_checks": ["A model of a step in thermal atomic layer etching. Materials and reagents are varied systematically, so this pair needn't be a known or workable etch. Each value is the energy of its equation's right side less the left, so a large positive one is a very unfavourable step. What isn't in square brackets is a gas. Each gas is the one written molecule, though some would condense or form dimers, as those of Al and Ga do strongly. Plane-wave PAW DFT, with no zero-point terms. Learned potentials proposed the structures, r²SCAN+rVV10 converged them, and any other method is a single point on those. RPBE has no dispersion term, so can put a state that dispersion binds, as it does a large adsorbed molecule, far too high. This sort missed our check against the temperatures at which chlorosilanes and TiCl₄ begin to etch fluoride powders, which tests only an order. Over 17 cases, the energy of an atom's whole removal from one flat face in r²SCAN+rVV10 put 28 of 38 like pairs (74%) in the measured order, where the mark was 75% and chance gives 50%. Those cases rest on seven slabs, and no other ligand or sort of surface was tested. With two or more ligands on the atom, one search alone can miss a far lower form. "], "members": [{"member": "Br", "note": "[Ga with 2 Br] → [vacancy] + GaFBr₂. By a learned potential, the surface with 2 Br on its Ga atom and 2 F fewer is metastable by about 0.5 eV. In r²SCAN+rVV10 the vacancy can heal by 1.2 eV. The whole face can rebuild to a lower form.", "r²SCAN+rVV10": 4.47, "HSE06-D3(BJ)": 4.13, "rev-vdW-DF2": 3.56, "RPBE": 1.43, "ωB97M-V": 4.4}, {"member": "CF₃COO", "note": "[Ga with 2 CF₃COO] → [vacancy] + GaF(CF₃COO)₂. In r²SCAN+rVV10 the vacancy can heal by 1.2 eV. The whole face can rebuild to a lower form.", "r²SCAN+rVV10": 5.99, "HSE06-D3(BJ)": 5.34, "rev-vdW-DF2": 4.76, "RPBE": 2.06, "ωB97M-V": 5.98}, {"member": "CH₃", "note": "[Ga with 2 CH₃] → [vacancy] + GaF(CH₃)₂. With 2 CH₃, the Ga atom has moved 4.6 Å from its site, and is already partly removed. By a learned potential, the surface with 2 CH₃ on its Ga atom and 2 F fewer is metastable by about 1.4 eV. In r²SCAN+rVV10 the vacancy can heal by 1.2 eV. The whole face can rebuild to a lower form.", "r²SCAN+rVV10": 3.31, "HSE06-D3(BJ)": 3.16, "rev-vdW-DF2": 2.8, "ωB97M-V": 3.27}, {"member": "CH₃COO", "note": "[Ga with 2 CH₃COO] → [vacancy] + GaF(CH₃COO)₂. By a learned potential, the surface with 2 CH₃COO on its Ga atom and 2 F fewer is metastable by about 0.3 eV. In r²SCAN+rVV10 the vacancy can heal by 1.2 eV. The whole face can rebuild to a lower form.", "r²SCAN+rVV10": 6.07, "HSE06-D3(BJ)": 5.49, "rev-vdW-DF2": 4.93, "RPBE": 2.36, "ωB97M-V": 6.07}, {"member": "Cl", "note": "[Ga with 2 Cl] → [vacancy] + GaFCl₂. By a learned potential, the surface with 2 Cl on its Ga atom and 2 F fewer is metastable by about 0.3 eV. In r²SCAN+rVV10 the vacancy can heal by 1.2 eV. The whole face can rebuild to a lower form.", "r²SCAN+rVV10": 4.56, "HSE06-D3(BJ)": 4.13, "rev-vdW-DF2": 3.65, "RPBE": 1.58, "ωB97M-V": 4.49}, {"member": "C₂H₅", "note": "[Ga with 2 C₂H₅] → [vacancy] + GaF(C₂H₅)₂. With 2 C₂H₅, the Ga atom has moved 4.4 Å from its site, and is already partly removed. By a learned potential, the surface with 2 C₂H₅ on its Ga atom and 2 F fewer is metastable by about 1.4 eV. In r²SCAN+rVV10 the vacancy can heal by 1.2 eV. The whole face can rebuild to a lower form.", "r²SCAN+rVV10": 3.47, "HSE06-D3(BJ)": 3.32, "rev-vdW-DF2": 2.96, "RPBE": 1.57, "ωB97M-V": 3.42}, {"member": "H", "note": "[Ga with 2 H] → [vacancy] + GaH₂F. With 2 H, 2 of the surface's own F have gone to new sites, and that state's energy includes this, on which the methods can differ much. By a learned potential, the surface with 2 H on its Ga atom and 2 F fewer is metastable by about 1.3 eV. In r²SCAN+rVV10 the vacancy can heal by 1.2 eV. The whole face can rebuild to a lower form.", "r²SCAN+rVV10": 3.53, "HSE06-D3(BJ)": 3.29, "rev-vdW-DF2": 2.96, "RPBE": 1.77, "ωB97M-V": 3.38}, {"member": "HCOO", "note": "[Ga with 2 HCOO] → [vacancy] + GaF(HCOO)₂. In r²SCAN+rVV10 the vacancy can heal by 1.2 eV. The whole face can rebuild to a lower form.", "r²SCAN+rVV10": 5.92, "HSE06-D3(BJ)": 5.33, "rev-vdW-DF2": 4.78, "RPBE": 2.39, "ωB97M-V": 5.91}, {"member": "I", "note": "[Ga with 2 I] → [vacancy] + GaFI₂. With 2 I, a ligand is mainly bonded to a neighbouring Ga atom. By a learned potential, the surface with 2 I on its Ga atom and 2 F fewer is metastable by about 0.8 eV. In r²SCAN+rVV10 the vacancy can heal by 1.2 eV. The whole face can rebuild to a lower form.", "r²SCAN+rVV10": 4.23, "HSE06-D3(BJ)": 4.01, "rev-vdW-DF2": 3.37, "RPBE": 1.14, "ωB97M-V": 4.2}, {"member": "Me₂amd", "note": "[Ga with 2 Me₂amd] → [vacancy] + GaF(Me₂amd)₂. By a learned potential, the surface with 2 Me₂amd on its Ga atom and 2 F fewer is metastable by about 0.4 eV. In r²SCAN+rVV10 the vacancy can heal by 1.2 eV. The whole face can rebuild to a lower form.", "r²SCAN+rVV10": 5.88, "HSE06-D3(BJ)": 5.32, "rev-vdW-DF2": 4.86, "RPBE": 1.33, "ωB97M-V": 6.03}, {"member": "NH₂", "note": "[Ga with 2 NH₂] → [vacancy] + GaF(NH₂)₂. In r²SCAN+rVV10 the vacancy can heal by 1.2 eV. The whole face can rebuild to a lower form.", "r²SCAN+rVV10": 6.22, "HSE06-D3(BJ)": 5.75, "rev-vdW-DF2": 5.33, "RPBE": 3.38, "ωB97M-V": 6.15}, {"member": "NMe₂", "note": "[Ga with 2 NMe₂] → [vacancy] + GaF(NMe₂)₂. By a learned potential, the surface with 2 NMe₂ on its Ga atom and 2 F fewer is metastable by about 0.2 eV. In r²SCAN+rVV10 the vacancy can heal by 1.2 eV. The whole face can rebuild to a lower form.", "r²SCAN+rVV10": 5.74, "HSE06-D3(BJ)": 5.17, "rev-vdW-DF2": 4.83, "RPBE": 2.05, "ωB97M-V": 5.75}, {"member": "OCH₃", "note": "[Ga with 2 OCH₃] → [vacancy] + GaF(OCH₃)₂. In r²SCAN+rVV10 the vacancy can heal by 1.2 eV. The whole face can rebuild to a lower form.", "r²SCAN+rVV10": 5.69, "HSE06-D3(BJ)": 5.13, "rev-vdW-DF2": 4.74, "RPBE": 2.49, "ωB97M-V": 5.7}, {"member": "OH", "note": "[Ga with 2 OH] → [vacancy] + GaF(OH)₂. In r²SCAN+rVV10 the vacancy can heal by 1.2 eV. The whole face can rebuild to a lower form.", "r²SCAN+rVV10": 5.48, "HSE06-D3(BJ)": 4.93, "rev-vdW-DF2": 4.53, "RPBE": 2.63, "ωB97M-V": 5.44}, {"member": "OiPr", "note": "[Ga with 2 OiPr] → [vacancy] + GaF(OiPr)₂. By a learned potential, the surface with 2 OiPr on its Ga atom and 2 F fewer is metastable by about 0.3 eV. In r²SCAN+rVV10 the vacancy can heal by 1.2 eV. The whole face can rebuild to a lower form.", "r²SCAN+rVV10": 5.88, "HSE06-D3(BJ)": 5.31, "rev-vdW-DF2": 4.84, "RPBE": 2.04, "ωB97M-V": 5.93}, {"member": "SCH₃", "note": "[Ga with 2 SCH₃] → [vacancy] + GaF(SCH₃)₂. With 2 SCH₃, a ligand is mainly bonded to a neighbouring Ga atom. In r²SCAN+rVV10 the vacancy can heal by 1.2 eV. The whole face can rebuild to a lower form.", "r²SCAN+rVV10": 5.56, "HSE06-D3(BJ)": 5.21, "rev-vdW-DF2": 4.68, "RPBE": 2.21, "ωB97M-V": 5.51}, {"member": "acac", "note": "[Ga with 2 acac] → [vacancy] + GaF(acac)₂. By a learned potential, the surface with 2 acac on its Ga atom and 2 F fewer is metastable by about 0.8 eV. In r²SCAN+rVV10 the vacancy can heal by 1.2 eV. The whole face can rebuild to a lower form.", "r²SCAN+rVV10": 5.15, "HSE06-D3(BJ)": 4.57, "rev-vdW-DF2": 4.07, "RPBE": 0.75, "ωB97M-V": 5.21}, {"member": "acnac", "note": "[Ga with 2 acnac] → [vacancy] + GaF(acnac)₂. By a learned potential, the surface with 2 acnac on its Ga atom and 2 F fewer is metastable by about 0.9 eV. In r²SCAN+rVV10 the vacancy can heal by 1.2 eV. The whole face can rebuild to a lower form.", "r²SCAN+rVV10": 5.44, "HSE06-D3(BJ)": 4.96, "rev-vdW-DF2": 4.39, "RPBE": 1.08, "ωB97M-V": 5.56}, {"member": "dmae", "note": "[Ga with 2 dmae] → [vacancy] + GaF(dmae)₂. By a learned potential, the surface with 2 dmae on its Ga atom and 2 F fewer is metastable by about 0.2 eV. In r²SCAN+rVV10 the vacancy can heal by 1.2 eV. The whole face can rebuild to a lower form.", "r²SCAN+rVV10": 5.82, "HSE06-D3(BJ)": 5.36, "rev-vdW-DF2": 4.79, "RPBE": 1.39, "ωB97M-V": 5.92}, {"member": "hfac", "note": "[Ga with 2 hfac] → [vacancy] + GaF(hfac)₂. By a learned potential, the surface with 2 hfac on its Ga atom and 2 F fewer is metastable by about 1.5 eV. In r²SCAN+rVV10 the vacancy can heal by 1.2 eV. The whole face can rebuild to a lower form.", "r²SCAN+rVV10": 4.35, "HSE06-D3(BJ)": 3.38, "rev-vdW-DF2": 3.02, "RPBE": -0.75, "ωB97M-V": 4.26}, {"member": "tfac", "note": "[Ga with 2 tfac] → [vacancy] + GaF(tfac)₂. By a learned potential, the surface with 2 tfac on its Ga atom and 2 F fewer is metastable by about 1.1 eV. In r²SCAN+rVV10 the vacancy can heal by 1.2 eV. The whole face can rebuild to a lower form.", "r²SCAN+rVV10": 4.95, "HSE06-D3(BJ)": 4.25, "rev-vdW-DF2": 3.79, "RPBE": 0.37, "ωB97M-V": 4.96}]}, {"quantity": "the energy of the whole removal from this site, in eV", "methods_and_checks": ["A model of a step in thermal atomic layer etching. Materials and reagents are varied systematically, so this pair needn't be a known or workable etch. Each value is the energy of its equation's right side less the left, so a large positive one is a very unfavourable step. What isn't in square brackets is a gas. Each gas is the one written molecule, though some would condense or form dimers, as those of Al and Ga do strongly. Plane-wave PAW DFT, with no zero-point terms. Learned potentials proposed the structures, r²SCAN+rVV10 converged them, and any other method is a single point on those. RPBE has no dispersion term, so can put a state that dispersion binds, as it does a large adsorbed molecule, far too high. This sort missed our check against the temperatures at which chlorosilanes and TiCl₄ begin to etch fluoride powders, which tests only an order. Over 17 cases, the energy of an atom's whole removal from one flat face in r²SCAN+rVV10 put 28 of 38 like pairs (74%) in the measured order, where the mark was 75% and chance gives 50%. Those cases rest on seven slabs, and no other ligand or sort of surface was tested. With two or more ligands on the atom, one search alone can miss a far lower form. "], "members": [{"member": "Br", "note": "[surface] + 2 HBr → [vacancy] + GaFBr₂ + 2 HF. In r²SCAN+rVV10 the vacancy can heal by 1.2 eV. The whole face can rebuild to a lower form.", "r²SCAN+rVV10": 3.89, "HSE06-D3(BJ)": 3.12, "rev-vdW-DF2": 2.92, "RPBE": 1.16, "ωB97M-V": 3.81}, {"member": "CF₃COO", "note": "[surface] + 2 CF₃COOH → [vacancy] + GaF(CF₃COO)₂ + 2 HF. In r²SCAN+rVV10 the vacancy can heal by 1.2 eV. The whole face can rebuild to a lower form.", "r²SCAN+rVV10": 4.53, "HSE06-D3(BJ)": 3.98, "rev-vdW-DF2": 3.68, "RPBE": 2.14, "ωB97M-V": 4.53}, {"member": "CH₃", "note": "[surface] + 2 CH₄ → [vacancy] + GaF(CH₃)₂ + 2 HF. In r²SCAN+rVV10 the vacancy can heal by 1.2 eV. The whole face can rebuild to a lower form.", "r²SCAN+rVV10": 6.6, "HSE06-D3(BJ)": 5.77, "rev-vdW-DF2": 5.46, "RPBE": 3.72, "ωB97M-V": 6.39}, {"member": "CH₃COO", "note": "[surface] + 2 CH₃COOH → [vacancy] + GaF(CH₃COO)₂ + 2 HF. In r²SCAN+rVV10 the vacancy can heal by 1.2 eV. The whole face can rebuild to a lower form.", "r²SCAN+rVV10": 4.2, "HSE06-D3(BJ)": 3.65, "rev-vdW-DF2": 3.37, "RPBE": 1.86, "ωB97M-V": 4.19}, {"member": "Cl", "note": "[surface] + 2 HCl → [vacancy] + GaFCl₂ + 2 HF. In r²SCAN+rVV10 the vacancy can heal by 1.2 eV. The whole face can rebuild to a lower form.", "r²SCAN+rVV10": 4.17, "HSE06-D3(BJ)": 3.43, "rev-vdW-DF2": 3.21, "RPBE": 1.45, "ωB97M-V": 4.08}, {"member": "C₂H₅", "note": "[surface] + 2 C₂H₆ → [vacancy] + GaF(C₂H₅)₂ + 2 HF. In r²SCAN+rVV10 the vacancy can heal by 1.2 eV. The whole face can rebuild to a lower form.", "r²SCAN+rVV10": 6.72, "HSE06-D3(BJ)": 5.9, "rev-vdW-DF2": 5.57, "RPBE": 3.9, "ωB97M-V": 6.53}, {"member": "H", "note": "[surface] + 2 H₂ → [vacancy] + GaH₂F + 2 HF. In r²SCAN+rVV10 the vacancy can heal by 1.2 eV. The whole face can rebuild to a lower form.", "r²SCAN+rVV10": 6.02, "HSE06-D3(BJ)": 5.12, "rev-vdW-DF2": 4.93, "RPBE": 3.05, "ωB97M-V": 5.75}, {"member": "HCOO", "note": "[surface] + 2 HCOOH → [vacancy] + GaF(HCOO)₂ + 2 HF. In r²SCAN+rVV10 the vacancy can heal by 1.2 eV. The whole face can rebuild to a lower form.", "r²SCAN+rVV10": 4.36, "HSE06-D3(BJ)": 3.82, "rev-vdW-DF2": 3.51, "RPBE": 1.99, "ωB97M-V": 4.34}, {"member": "I", "note": "[surface] + 2 HI → [vacancy] + GaFI₂ + 2 HF. In r²SCAN+rVV10 the vacancy can heal by 1.2 eV. The whole face can rebuild to a lower form.", "r²SCAN+rVV10": 3.76, "HSE06-D3(BJ)": 2.96, "rev-vdW-DF2": 2.79, "RPBE": 1.02, "ωB97M-V": 3.71}, {"member": "Me₂amd", "note": "[surface] + 2 H(Me₂amd) → [vacancy] + GaF(Me₂amd)₂ + 2 HF. In r²SCAN+rVV10 the vacancy can heal by 1.2 eV. The whole face can rebuild to a lower form.", "r²SCAN+rVV10": 4.49, "HSE06-D3(BJ)": 3.81, "rev-vdW-DF2": 3.58, "RPBE": 2.18, "ωB97M-V": 4.46}, {"member": "NH₂", "note": "[surface] + 2 NH₃ → [vacancy] + GaF(NH₂)₂ + 2 HF. In r²SCAN+rVV10 the vacancy can heal by 1.2 eV. The whole face can rebuild to a lower form.", "r²SCAN+rVV10": 5.72, "HSE06-D3(BJ)": 4.98, "rev-vdW-DF2": 4.66, "RPBE": 3.01, "ωB97M-V": 5.56}, {"member": "NMe₂", "note": "[surface] + 2 HNMe₂ → [vacancy] + GaF(NMe₂)₂ + 2 HF. In r²SCAN+rVV10 the vacancy can heal by 1.2 eV. The whole face can rebuild to a lower form.", "r²SCAN+rVV10": 5.74, "HSE06-D3(BJ)": 5.03, "rev-vdW-DF2": 4.66, "RPBE": 3.19, "ωB97M-V": 5.62}, {"member": "OCH₃", "note": "[surface] + 2 CH₃OH → [vacancy] + GaF(OCH₃)₂ + 2 HF. In r²SCAN+rVV10 the vacancy can heal by 1.2 eV. The whole face can rebuild to a lower form.", "r²SCAN+rVV10": 5.44, "HSE06-D3(BJ)": 4.81, "rev-vdW-DF2": 4.4, "RPBE": 2.78, "ωB97M-V": 5.37}, {"member": "OH", "note": "[surface] + 2 H₂O → [vacancy] + GaF(OH)₂ + 2 HF. In r²SCAN+rVV10 the vacancy can heal by 1.2 eV. The whole face can rebuild to a lower form.", "r²SCAN+rVV10": 5.36, "HSE06-D3(BJ)": 4.7, "rev-vdW-DF2": 4.32, "RPBE": 2.62, "ωB97M-V": 5.27}, {"member": "OiPr", "note": "[surface] + 2 iPrOH → [vacancy] + GaF(OiPr)₂ + 2 HF. In r²SCAN+rVV10 the vacancy can heal by 1.2 eV. The whole face can rebuild to a lower form.", "r²SCAN+rVV10": 5.33, "HSE06-D3(BJ)": 4.71, "rev-vdW-DF2": 4.31, "RPBE": 2.81, "ωB97M-V": 5.27}, {"member": "SCH₃", "note": "[surface] + 2 CH₃SH → [vacancy] + GaF(SCH₃)₂ + 2 HF. In r²SCAN+rVV10 the vacancy can heal by 1.2 eV. The whole face can rebuild to a lower form.", "r²SCAN+rVV10": 4.54, "HSE06-D3(BJ)": 3.81, "rev-vdW-DF2": 3.53, "RPBE": 1.86, "ωB97M-V": 4.52}, {"member": "acac", "note": "[surface] + 2 Hacac → [vacancy] + GaF(acac)₂ + 2 HF. In r²SCAN+rVV10 the vacancy can heal by 1.2 eV. The whole face can rebuild to a lower form.", "r²SCAN+rVV10": 3.84, "HSE06-D3(BJ)": 3.29, "rev-vdW-DF2": 3.14, "RPBE": 1.76, "ωB97M-V": 3.72}, {"member": "acnac", "note": "[surface] + 2 Hacnac → [vacancy] + GaF(acnac)₂ + 2 HF. In r²SCAN+rVV10 the vacancy can heal by 1.2 eV. The whole face can rebuild to a lower form.", "r²SCAN+rVV10": 3.75, "HSE06-D3(BJ)": 3.17, "rev-vdW-DF2": 3.02, "RPBE": 1.7, "ωB97M-V": 3.68}, {"member": "dmae", "note": "[surface] + 2 Hdmae → [vacancy] + GaF(dmae)₂ + 2 HF. In r²SCAN+rVV10 the vacancy can heal by 1.2 eV. The whole face can rebuild to a lower form.", "r²SCAN+rVV10": 3.52, "HSE06-D3(BJ)": 3.07, "rev-vdW-DF2": 2.76, "RPBE": 1.78, "ωB97M-V": 3.49}, {"member": "hfac", "note": "[surface] + 2 Hhfac → [vacancy] + GaF(hfac)₂ + 2 HF. In r²SCAN+rVV10 the vacancy can heal by 1.2 eV. The whole face can rebuild to a lower form.", "r²SCAN+rVV10": 3.89, "HSE06-D3(BJ)": 3.36, "rev-vdW-DF2": 3.2, "RPBE": 1.83, "ωB97M-V": 3.84}, {"member": "tfac", "note": "[surface] + 2 Htfac → [vacancy] + GaF(tfac)₂ + 2 HF. In r²SCAN+rVV10 the vacancy can heal by 1.2 eV. The whole face can rebuild to a lower form.", "r²SCAN+rVV10": 3.9, "HSE06-D3(BJ)": 3.34, "rev-vdW-DF2": 3.21, "RPBE": 1.84, "ωB97M-V": 3.76}], "agreement": {"margin": 0.03, "all methods but RPBE": {"on_each_member's_sign": {"agree": 21, "disagree": 0}, "on_each_pair's_order": {"agree": 193, "disagree": 5, "too_close_to_tell": 12}}, "all methods": {"on_each_member's_sign": {"agree": 21, "disagree": 0}, "on_each_pair's_order": {"agree": 179, "disagree": 15, "too_close_to_tell": 16}}, "HSE06-D3(BJ) against r²SCAN+rVV10": {"on_each_member's_sign": {"agree": 21, "disagree": 0}, "on_each_pair's_order": {"agree": 196, "disagree": 3, "too_close_to_tell": 11}, "mean_difference": -0.664, "mean_absolute_difference_as_percent_of_the_mean_size": 14.0, "mean_absolute_difference_in_changes_between_members_as_percent_of_their_mean_size": 12.6}, "rev-vdW-DF2 against r²SCAN+rVV10": {"on_each_member's_sign": {"agree": 21, "disagree": 0}, "on_each_pair's_order": {"agree": 195, "disagree": 3, "too_close_to_tell": 12}, "mean_difference": -0.93, "mean_absolute_difference_as_percent_of_the_mean_size": 19.6, "mean_absolute_difference_in_changes_between_members_as_percent_of_their_mean_size": 15.7}, "ωB97M-V against r²SCAN+rVV10": {"on_each_member's_sign": {"agree": 21, "disagree": 0}, "on_each_pair's_order": {"agree": 201, "disagree": 0, "too_close_to_tell": 9}, "mean_difference": -0.0895, "mean_absolute_difference_as_percent_of_the_mean_size": 1.9, "mean_absolute_difference_in_changes_between_members_as_percent_of_their_mean_size": 7.1}, "RPBE against r²SCAN+rVV10": {"on_each_member's_sign": {"agree": 21, "disagree": 0}, "on_each_pair's_order": {"agree": 181, "disagree": 14, "too_close_to_tell": 15}, "mean_difference": -2.48, "mean_absolute_difference_as_percent_of_the_mean_size": 52.2, "mean_absolute_difference_in_changes_between_members_as_percent_of_their_mean_size": 33.9}}}]}